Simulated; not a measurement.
{"formula": "Li3Ni2PtO6", "space_group": "C2/m", "property": "plasma frequency and Fermi velocity", "method": {"name": "r²SCAN+U (U = 2.4 eV on Ni)", "program": "The DFT code and BoltzTraP2 26.3.1", "known_error": "In our tests on 28 metals, its plasma frequencies missed the measured ones by 13% in the median and were mostly too high, most of all in the magnets Fe and FeSn, at 1.7 and 2.6 times the measured."}, "notes": ["BoltzTraP2 interpolated the bands from 1550 irreducible k-points. The sums over the Fermi surface are at 300 K, without spin–orbit coupling. The plasma frequency is Drude's, unscreened. All electrons are taken to have one mean free path λ, which isn't calculated. Correlations that make electrons heavier are left out.", "These figures depend on the U, and this method can leave a real Mott insulator metallic.", "These are the figures of the magnetic order that is given, and can change much with that order.", "The remaining notes are on the crystal's structure and ground state.", "r²SCAN+U can choose the wrong magnetic order, or give one to a crystal that really has none."], "caution": "The crystal's structure or ground state is in some doubt; see the notes after the results.", "values": {"plasma_frequency_eV": 1.48, "rms_fermi_velocity_1e5_m_per_s": 1.21, "resistivity_times_mean_free_path_1e-16_ohm_m2": 29.1, "lowest_plasma_frequency_eV": 1.25, "highest_plasma_frequency_eV": 1.6, "resistivity_times_mean_free_path_along_best_axis_1e-16_ohm_m2": 24.4, "resistivity_times_mean_free_path_along_worst_axis_1e-16_ohm_m2": 41.1, "spin_polarisation_of_current_percent": 100}, "structure": {"cell": {"a": 5.151, "b": 8.906, "c": 5.046, "beta": 110.12}, "sites": [["Li", "2a", 0, 0, 0], ["Li", "4g", 0, 0.3301, 0], ["Ni", "4h", 0, 0.167, 0.5], ["Pt", "2d", 0, 0.5, 0.5], ["O", "4i", 0.2509, 0, 0.729], ["O", "8j", 0.2404, 0.3367, 0.7328]], "relaxed_in": "r²SCAN+U (U = 2.4 eV on Ni)", "starting_structure": "a calculated one from the Alexandria database"}, "ground_state": {"method": "r²SCAN+U", "program": "dft", "energy_above_hull_meV_per_atom": 4, "magnetic_order": "ferromagnetic"}, "notes_on_the_results": {"notes": ["The plasma frequency is 1.60 eV at 7° from the normal to the bc plane, 1.57 along b and 1.25 at 7° from c, with a root mean square of 1.48.", "The resistivity times λ is 24.4 × 10⁻¹⁶ Ω m² along b, 26.4 at 3° from the normal to the bc plane and 41.1 at 3° from c, with a harmonic mean of 29.1.", "The mean plasma frequency is 1.48 eV for the majority spin and 0.00 eV for the minority spin, which add in squares. In these sums the two spins have 0.52 and 0.00 states per eV and atom. With one relaxation time, the current's spin polarisation is 100%, in favour of the majority spin.", "The remaining notes are on the crystal's structure and ground state.", "The ground state's Fermi level lies about 0.3 eV below a gap of about 2.4 eV, with 1 hole between them for every 12 atoms.", "The crystal comes out as a metal with its U, which suits insulators: a U favours moments, and an order of charges or orbitals that would open a gap can be missed."]}, "run_times": {"this_property": ["r²SCAN+U single point with band energies, 6 runs (12 atoms, 10×10×10 k-mesh, spin-polarised): from 23 s (bands at 775 k-points) to 71 s (bands at 595 k-points) on 16 vCPUs, summing to 5.0 min.", "BoltzTraP2, band interpolation and Boltzmann transport, 3 runs (12 atoms, 5 bands): from 4 s (205 irreducible k-points) to 12 s (1,550 irreducible k-points) on 4 vCPUs (AMD EPYC), summing to 22 s.", "Together these used 82 vCPU-minutes."]}}